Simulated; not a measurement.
{"formula": "Lu2Ni12As7", "space_group": "P-6", "property": "relaxed structure and formation energy", "method": {"name": "r²SCAN", "program": "dft", "known_error": "On compounds other than oxides and halides in our tests, it missed measured formation enthalpies by 0.06 eV per atom and volumes by 1.6% on average. Its competing phases and elements may have used any of our builds. Put on one zero, their energies agreed within 0.13 meV per atom in nine of ten, but about one magnetic run in fifty ended in another state."}, "notes": ["A learned potential took the relaxation's first steps, and DFT finished it. No distortion of lower symmetry was looked for, except any that an order of spins or orbitals brings, so the crystal may be unstable against one.", "The hull is built from a list of measured and predicted phases of these elements, in the same method. Most of those were relaxed by a learned potential and then loosely by DFT, which in a few left the potential's cell as it was.", "In our tests the cohesive energies of 22 transition metals missed by 0.4 eV per atom on average, and a compound carries its elements' errors in proportion.", "The states at the Fermi level are averaged over about 0.1 eV.", "A label such as Lu1 counts that element's sites, in the structure's order.", "The formation energy is relative to hcp Lu (ferromagnetic in r²SCAN, unlike the real metal; the moments lower that metal by about 25 meV per Lu atom), ferromagnetic fcc Ni and black As (not its usual form).", "Our list of phases has no other structure of this formula, so none was compared."], "values": {"formation_energy_eV_per_atom": -0.526, "energy_above_hull_meV_per_atom": 0, "cohesive_energy_eV_per_atom": 4.55, "band_gap_eV": 0.0, "states_at_fermi_level_per_eV_per_atom": 0.52, "unenhanced_sommerfeld_coefficient_mJ_per_K2_per_mol_of_atoms": 1.23, "density_g_per_cm3": 9.35, "volume_Å3_per_atom": 13.35, "magnetic_order": "none", "dimensions_of_bonding": 3, "is_polar": false, "nearest_neighbours_Å": {"Ni–As": 2.25, "Lu–As": 2.92}, "neighbours": {"Lu1": "6 As at 2.93 Å and 12 Ni (6 at 3.09, 3 at 3.11 and 3 at 3.26 Å) [LuAs₆ trigonal prism; 3 more As at 3.89 Å]", "Lu2": "6 As at 2.92 Å and 9 Ni (6 at 3.02 and 3 at 3.21 Å) [LuAs₆ trigonal prism; 3 more As at 3.83 Å]", "Ni1 and Ni3": "4 As at 2.29 to 2.38 Å, 5 Ni at 2.55 to 2.96 Å and 3 Lu at 3.02 to 3.26 Å [NiAs₄ tetrahedron, angles 104 to 114°]", "Ni2": "4 As (1 at 2.25, 1 at 2.32 and 2 at 2.36 Å), 7 Ni at 2.55 to 2.78 Å and 1 Lu at 3.11 Å [NiAs₄ tetrahedron, angles 95 to 115°]", "Ni4": "5 As (1 at 2.41, 2 at 2.54 and 2 at 2.60 Å) and 9 Ni at 2.67 to 2.96 Å", "As1": "9 Ni (3 at 2.25 and 6 at 2.54 Å)", "As2": "7 Ni at 2.29 to 2.60 Å and 2 Lu at 2.92 Å", "As3": "7 Ni at 2.32 to 2.41 Å and 2 Lu at 2.93 Å"}, "shortest_distances_of_other_pairs_Å": {"Lu–Lu": 3.76}, "lowest_mixture_of_other_formulas": [{"formula": "Lu6Ni20As13", "space_group": "P-6", "share_of_atoms": 0.619, "formation_energy_eV_per_atom": -0.689, "structure_is_by_analogy": true}, {"formula": "Ni12As5", "space_group": "I4/m", "share_of_atoms": 0.263, "formation_energy_eV_per_atom": -0.224, "structure_is_by_analogy": true}, {"formula": "Ni11As8", "space_group": "P4_12_12", "share_of_atoms": 0.118, "formation_energy_eV_per_atom": -0.309, "structure_is_from": "the Materials Project"}], "energy_above_that_mixture_meV_per_atom": -4}, "structure": {"cell": {"a": 9.273, "c": 3.764}, "sites": [["Lu", "1a", 0, 0, 0], ["Lu", "1d", "1/3", "2/3", 0.5], ["Ni", "3j", 0.1047, 0.3923, 0], ["Ni", "3j", 0.3868, 0.2059, 0], ["Ni", "3k", 0.0445, 0.7611, 0.5], ["Ni", "3k", 0.5499, 0.1211, 0.5], ["As", "1e", "2/3", "1/3", 0], ["As", "3j", 0.0732, 0.6218, 0], ["As", "3k", 0.2576, 0.0361, 0.5]], "relaxed_in": "r²SCAN", "before_relaxation": {"source": "a calculated one from the Materials Project", "space_group": "P-6", "cell": {"a": 9.266, "c": 3.763}, "sites": [["Lu", "1a", 0, 0, 0], ["Lu", "1d", "1/3", "2/3", 0.5], ["Ni", "3j", 0.1062, 0.392, 0], ["Ni", "3j", 0.386, 0.2052, 0], ["Ni", "3k", 0.0447, 0.7608, 0.5], ["Ni", "3k", 0.5511, 0.1222, 0.5], ["As", "1e", "2/3", "1/3", 0], ["As", "3j", 0.0725, 0.6203, 0], ["As", "3k", 0.2575, 0.036, 0.5]]}}, "notes_on_the_results": {"notes": ["Through its 6 As, each Lu shares faces with 2 Lu, edges with 12 Ni, and corners with 18 Ni. Through their 4 As, Ni1 and Ni3 each share edges with 3 Lu and 5 Ni, and corners with 2 Lu and 14 Ni (Ni–As–Ni 104 to 147°). Through its 4 As, Ni2 shares edges with 1 Lu and 7 Ni, and corners with 4 Lu and 12 Ni (Ni–As–Ni 106 to 147°). Through its 5 As, Ni4 shares edges with 1 Lu and 11 Ni, and corners with 4 Lu and 12 Ni (Ni–As–Ni 107 to 141°).", "The relaxed crystal is itself among the listed phases, one from the Materials Project, and the Materials Project or the COD lists a sample in its space group.", "No lower state came from starting with parallel or opposed spins."]}, "run_times": {"relaxation_and_ground_state": ["r²SCAN single point, 2 runs (21 atoms): 31 s (160 k-points, light settings) and 47 s (54 k-points, spin-polarised) on 4 vCPUs (Intel Xeon).", "r²SCAN single point, 13 runs: from 16 s to 62 s (both of those: 21 atoms, 160 k-points, spin-polarised, light settings) on 16 vCPUs, summing to 6.3 min.", "r²SCAN relaxation (21 atoms, 160 k-points, 5 steps): 30 s on 16 vCPUs (Intel Xeon).", "r²SCAN single point with band energies (21 atoms, 275 k-points, bands at 118 k-points): 46 s on 16 vCPUs (AMD EPYC).", "Together these used 2.1 vCPU-hours."]}}